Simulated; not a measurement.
{"formula": "CHF2KO4S2", "space_group": "P2_1/c", "property": "orbital make-up of the electronic states", "method": {"name": "r²SCAN+rVV10, with Löwdin's projections of the states", "program": "our DFT code", "known_error": "In our tests on 61 crystals, our DFT code and VASP agreed within 0.05 eV on a centre and 1 point on a share nine times in ten, but another choice of orbitals often changes a share by 10 to 60% of itself, and typically moves a centre by 0.1 eV, or by 0.3 for an early metal's d and 0.7 for a metal's p."}, "notes": ["Our DFT code projects the states on free atoms' orbitals, made orthogonal by Löwdin's method, and our own script averages over energy, so counts and shares are approximate.", "A shell's centre is the mean energy of the middle 80% of its filled states, over all its element's atoms, and its marks are the means around their 10% and 90% points. Its count includes its share of the bonds, so a formally empty shell has one too.", "Energies are from the valence-band top, and states are counted down to −12 eV, or −17 for K 3p. A shell may have gaps between its marks, so its centre is a mean and needn't be a level. Weight in a distant band can pull a mark far out, and the centre too.", "The shares of the highest filled and the lowest empty state are means over any states that are degenerate with them. Those within 0.3 eV can differ, since a flatter band nearby can outweigh that state.", "The rest of the states lies in shells that aren't named, such as most elements' outer s, or in no orbital, as between the atoms. Most metals' empty p shells aren't projected on, so their neighbours' counts and shares take in part of that weight.", "The remaining notes are on the crystal's structure and ground state.", "The gap in r²SCAN+rVV10 is typically 20 to 30% too narrow, by our tests."], "caution": "Some of these results are doubtful; see the notes after them.", "values": {"filled_shells": {"K 3p": {"electrons_per_atom": 6.0, "centre_eV": -11.41, "lower_mark_eV": -11.6, "upper_mark_eV": -11.2}, "H 1s": {"electrons_per_atom": 0.6, "centre_eV": -6.28, "lower_mark_eV": -8.9, "upper_mark_eV": -2.8}, "C 2p": {"electrons_per_atom": 3.6, "centre_eV": -3.64, "lower_mark_eV": -9.8, "upper_mark_eV": 0.0}, "S 3p": {"electrons_per_atom": 1.5, "centre_eV": -7.35, "lower_mark_eV": -10.6, "upper_mark_eV": -3.3}, "O 2p": {"electrons_per_atom": 4.8, "centre_eV": -3.5, "lower_mark_eV": -7.1, "upper_mark_eV": -1.8}, "F 2p": {"electrons_per_atom": 5.4, "centre_eV": -5.43, "lower_mark_eV": -9.1, "upper_mark_eV": -3.2}}, "shares_within_0.3_eV_of_the_valence_band_top_percent": {"C 2p": 64, "O 2p": 18, "F 2p": 8, "S 3p": 4, "the rest": 6}, "shares_within_0.3_eV_of_the_conduction_band_bottom_percent": {"S 3p": 48, "O 2p": 20, "F 2p": 12, "C 2p": 1, "the rest": 18}, "shares_of_the_highest_filled_state_percent": {"C 2p": 65, "O 2p": 17, "F 2p": 9, "S 3p": 3, "the rest": 6}, "shares_of_the_lowest_empty_state_percent": {"S 3p": 46, "O 2p": 19, "F 2p": 12, "C 2p": 2, "H 1s": 1, "the rest": 21}}, "structure": {"cell": {"a": 5.441, "b": 14.097, "c": 7.778, "beta": 95.03}, "sites": [["K", "4e", 0.2361, 0.2037, 0.356], ["H", "4e", 0.4331, 0.0989, 0.7619], ["C", "4e", 0.377, 0.6204, 0.7079], ["S", "4e", 0.1921, 0.5992, 0.8607], ["S", "4e", 0.2866, 0.6292, 0.4994], ["O", "4e", 0.0539, 0.1355, 0.6747], ["O", "4e", 0.0467, 0.6705, 0.4631], ["O", "4e", 0.3188, 0.6145, 0.028], ["O", "4e", 0.4901, 0.664, 0.4119], ["F", "4e", 0.1467, 0.0143, 0.3587], ["F", "4e", 0.2476, 0.5238, 0.4264]], "relaxed_in": "r²SCAN+rVV10", "starting_structure": "a measured one from the Crystallography Open Database"}, "ground_state": {"method": "r²SCAN+rVV10", "program": "our DFT code", "energy_above_hull_meV_per_atom": 287, "magnetic_order": "none"}, "notes_on_the_results": {"notes": ["What a shell has below the lowest energy that is counted, as in the 2s bands of N, O and F, is left out, so its count can be short. That limit may run through a band here, so the marks and centres of S 3p may depend on it.", "The highest energy at which K 3p holds most of the states is −11.14 eV, and the next band begins 1.20 eV above that.", "The remaining notes are on the crystal's structure and ground state.", "Its volume ends 6% smaller than in the measured structure from which it began."]}, "run_times": {"this_property": ["Our DFT code, r²SCAN+rVV10 single point with density of states (44 atoms, 60 k-points, 280-point k-mesh for the density of states): 95 s on 16 vCPUs (AMD EPYC)."]}}